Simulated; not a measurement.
{"formula": "K2C6O4Br2·2H2O", "space_group": "P2_1/c", "property": "infrared spectrum", "method": {"name": "r²SCAN+rVV10, from the harmonic vibrations at Γ and the Born charges, with the response to a field in r²SCAN", "program": "dft", "known_error": "In our tests of r²SCAN on 200 measured infrared and Raman lines of 41 crystals, half of the frequencies were within 1.6% and nine in ten within 7%, soft ones worst, but no intensity was compared with a measurement."}, "notes": ["By symmetry, the optical modes are 30Ag + 30Bg, seen in Raman spectra alone; and 29Au + 28Bu, seen in infrared spectra alone.", "Only a few kinds of bond are examined in naming a mode's motion, so it may also stretch others.", "The lines are at their harmonic, transverse frequencies. Stability away from Γ wasn't calculated. Intensities are areas, averaged over directions and for a mole of the formula as it's written. A relative one has the largest as 100, and is null where symmetry forbids the line. Brackets give the direction of the field that is absorbed. Only the main shares of the kinetic energy are given.", "Harmonic stretches of bonds to H lie several per cent above the real ones.", "The remaining notes are on the crystal's structure and ground state.", "The gap in r²SCAN+rVV10 is typically 20 to 30% too narrow, by our tests."], "caution": "Some of these results are doubtful; see the notes after them.", "values": {"infrared_active_lines": 57, "strongest_line_cm-1": 3351, "its_intensity_km_per_mol": 4484, "total_intensity_km_per_mol": 13242, "highest_polar_longitudinal_frequency_cm-1": 3685, "lines": [{"frequency_cm-1": 36, "symmetry": "Bu (⊥ b)", "relative_intensity": 0, "raman_active": false, "kinetic_energy": "Br 46%, O 28%, C 19%"}, {"frequency_cm-1": 37, "symmetry": "Bg", "relative_intensity": null, "raman_active": true, "kinetic_energy": "Br 39%, O 30%, K 25%"}, {"frequency_cm-1": 41, "symmetry": "Au (∥ b)", "relative_intensity": 0, "raman_active": false, "kinetic_energy": "Br 77%"}, {"frequency_cm-1": 43, "symmetry": "Ag", "relative_intensity": null, "raman_active": true, "kinetic_energy": "Br 53%, K 25%, O 18%"}, {"frequency_cm-1": 46, "symmetry": "Ag", "relative_intensity": null, "raman_active": true, "kinetic_energy": "Br 90%"}, {"frequency_cm-1": 49, "symmetry": "Bg", "relative_intensity": null, "raman_active": true, "kinetic_energy": "Br 49%, O 24%, K 21%"}, {"frequency_cm-1": 53, "symmetry": "Bg", "relative_intensity": null, "raman_active": true, "kinetic_energy": "Br 74%, O 19%"}, {"frequency_cm-1": 67, "symmetry": "Bu (⊥ b)", "relative_intensity": 0, "raman_active": false, "kinetic_energy": "Br 49%, K 30%, O 17%"}, {"frequency_cm-1": 68, "symmetry": "Au (∥ b)", "relative_intensity": 0, "raman_active": false, "kinetic_energy": "Br 33%, K 31%, O 26%"}, {"frequency_cm-1": 73, "symmetry": "Ag", "relative_intensity": null, "raman_active": true, "kinetic_energy": "K 51%, O 26%, Br 20%"}, {"frequency_cm-1": 77, "symmetry": "Au (∥ b)", "relative_intensity": 0, "raman_active": false, "kinetic_energy": "K 38%, Br 26%, O 23%"}, {"frequency_cm-1": 79, "symmetry": "Ag", "relative_intensity": null, "raman_active": true, "kinetic_energy": "K 55%, O 36%"}, {"frequency_cm-1": 81, "symmetry": "Au (∥ b)", "relative_intensity": 0, "raman_active": false, "kinetic_energy": "K 49%, Br 22%, O 19%"}, {"frequency_cm-1": 88, "symmetry": "Bg", "relative_intensity": null, "raman_active": true, "kinetic_energy": "O 61%, K 25%"}, {"frequency_cm-1": 90, "symmetry": "Ag", "relative_intensity": null, "raman_active": true, "kinetic_energy": "O 70%", "motion": "turns C₆O₄ groups"}, {"frequency_cm-1": 92, "symmetry": "Au (∥ b)", "relative_intensity": 0, "raman_active": false, "kinetic_energy": "O 49%, K 21%"}, {"frequency_cm-1": 92, "symmetry": "Bu (⊥ b)", "relative_intensity": 0, "raman_active": false, "kinetic_energy": "O 45%, K 27%"}, {"frequency_cm-1": 97, "symmetry": "Ag", "relative_intensity": null, "raman_active": true, "kinetic_energy": "K 66%, O 30%"}, {"frequency_cm-1": 102, "symmetry": "Au (∥ b)", "relative_intensity": 0, "raman_active": false, "kinetic_energy": "K 44%, O 30%"}, {"frequency_cm-1": 102, "symmetry": "Bg", "relative_intensity": null, "raman_active": true, "kinetic_energy": "K 74%, O 20%"}, {"frequency_cm-1": 105, "symmetry": "Bu (⊥ b)", "relative_intensity": 1, "raman_active": false, "kinetic_energy": "K 55%, Br 23%, O 18%"}, {"frequency_cm-1": 109, "symmetry": "Bu (⊥ b)", "relative_intensity": 0, "raman_active": false, "kinetic_energy": "K 51%, O 26%"}, {"frequency_cm-1": 130, "symmetry": "Au (∥ b)", "relative_intensity": 0, "raman_active": false, "kinetic_energy": "O 81%", "motion": "bends C₆O₄ groups"}, {"frequency_cm-1": 130, "symmetry": "Bg", "relative_intensity": null, "raman_active": true, "kinetic_energy": "K 59%, O 33%"}, {"frequency_cm-1": 138, "symmetry": "Bu (⊥ b)", "relative_intensity": 0, "raman_active": false, "kinetic_energy": "O 79%", "motion": "bends C₆O₄ groups"}, {"frequency_cm-1": 139, "symmetry": "Ag", "relative_intensity": null, "raman_active": true, "kinetic_energy": "O 57%, K 35%"}, {"frequency_cm-1": 144, "symmetry": "Au (∥ b)", "relative_intensity": 1, "raman_active": false, "kinetic_energy": "K 68%, O 28%"}, {"frequency_cm-1": 145, "symmetry": "Bu (⊥ b)", "relative_intensity": 1, "raman_active": false, "kinetic_energy": "O 40%, K 33%, Br 16%"}, {"frequency_cm-1": 148, "symmetry": "Ag", "relative_intensity": null, "raman_active": true, "kinetic_energy": "O 61%, K 32%"}, {"frequency_cm-1": 150, "symmetry": "Bg", "relative_intensity": null, "raman_active": true, "kinetic_energy": "O 67%, K 25%"}, {"frequency_cm-1": 160, "symmetry": "Bg", "relative_intensity": null, "raman_active": true, "kinetic_energy": "O 52%, K 42%"}, {"frequency_cm-1": 162, "symmetry": "Au (∥ b)", "relative_intensity": 0, "raman_active": false, "kinetic_energy": "O 42%, C 27%, Br 25%"}, {"frequency_cm-1": 165, "symmetry": "Bu (⊥ b)", "relative_intensity": 2, "raman_active": false, "kinetic_energy": "O 35%, K 24%, Br 21%"}, {"frequency_cm-1": 193, "symmetry": "Au (∥ b)", "relative_intensity": 0, "raman_active": false, "kinetic_energy": "C 53%, O 42%", "motion": "bends C₆O₄ groups"}, {"frequency_cm-1": 196, "symmetry": "Bu (⊥ b)", "relative_intensity": 0, "raman_active": false, "kinetic_energy": "C 50%, O 42%", "motion": "bends C₆O₄ groups"}, {"frequency_cm-1": 197, "symmetry": "Ag", "relative_intensity": null, "raman_active": true, "kinetic_energy": "O 50%, Br 34%"}, {"frequency_cm-1": 201, "symmetry": "Bg", "relative_intensity": null, "raman_active": true, "kinetic_energy": "O 49%, Br 37%"}, {"frequency_cm-1": 205, "symmetry": "Bg", "relative_intensity": null, "raman_active": true, "kinetic_energy": "Br 69%, O 22%"}, {"frequency_cm-1": 205, "symmetry": "Ag", "relative_intensity": null, "raman_active": true, "kinetic_energy": "Br 69%, O 20%"}, {"frequency_cm-1": 217, "symmetry": "Bg", "relative_intensity": null, "raman_active": true, "kinetic_energy": "O 73%, K 18%", "motion": "shifts H₂O groups"}, {"frequency_cm-1": 218, "symmetry": "Ag", "relative_intensity": null, "raman_active": true, "kinetic_energy": "O 77%", "motion": "shifts H₂O groups"}, {"frequency_cm-1": 220, "symmetry": "Au (∥ b)", "relative_intensity": 0, "raman_active": false, "kinetic_energy": "O 75%", "motion": "shifts H₂O groups"}, {"frequency_cm-1": 226, "symmetry": "Bu (⊥ b)", "relative_intensity": 0, "raman_active": false, "kinetic_energy": "O 70%, K 17%", "motion": "shifts H₂O groups"}, {"frequency_cm-1": 261, "symmetry": "Ag", "relative_intensity": null, "raman_active": true, "kinetic_energy": "C 64%, O 30%"}, {"frequency_cm-1": 261, "symmetry": "Bg", "relative_intensity": null, "raman_active": true, "kinetic_energy": "C 48%, O 45%"}, {"frequency_cm-1": 263, "symmetry": "Au (∥ b)", "relative_intensity": 0, "raman_active": false, "kinetic_energy": "O 74%"}, {"frequency_cm-1": 263, "symmetry": "Bu (⊥ b)", "relative_intensity": 2, "raman_active": false, "kinetic_energy": "O 77%"}, {"frequency_cm-1": 269, "symmetry": "Bg", "relative_intensity": null, "raman_active": true, "kinetic_energy": "C 55%, O 38%"}, {"frequency_cm-1": 274, "symmetry": "Ag", "relative_intensity": null, "raman_active": true, "kinetic_energy": "O 54%, C 39%"}, {"frequency_cm-1": 312, "symmetry": "Bu (⊥ b)", "relative_intensity": 0, "raman_active": false, "kinetic_energy": "O 59%, Br 30%"}, {"frequency_cm-1": 316, "symmetry": "Au (∥ b)", "relative_intensity": 0, "raman_active": false, "kinetic_energy": "O 60%, Br 28%"}, {"frequency_cm-1": 390, "symmetry": "Ag", "relative_intensity": null, "raman_active": true, "kinetic_energy": "O 58%, C 35%", "motion": "bends C₆O₄ groups"}, {"frequency_cm-1": 400, "symmetry": "Bg", "relative_intensity": null, "raman_active": true, "kinetic_energy": "O 59%, C 37%", "motion": "bends C₆O₄ groups"}, {"frequency_cm-1": 404, "symmetry": "Ag", "relative_intensity": null, "raman_active": true, "kinetic_energy": "O 85%", "motion": "bends C₆O₄ groups"}, {"frequency_cm-1": 404, "symmetry": "Au (∥ b)", "relative_intensity": 0, "raman_active": false, "kinetic_energy": "O 89%", "motion": "bends C₆O₄ groups"}, {"frequency_cm-1": 407, "symmetry": "Bu (⊥ b)", "relative_intensity": 2, "raman_active": false, "kinetic_energy": "O 86%", "motion": "bends C₆O₄ groups"}, {"frequency_cm-1": 414, "symmetry": "Bg", "relative_intensity": null, "raman_active": true, "kinetic_energy": "O 84%", "motion": "bends C₆O₄ groups"}, {"frequency_cm-1": 515, "symmetry": "Ag", "relative_intensity": null, "raman_active": true, "kinetic_energy": "H 54%, C 34%"}, {"frequency_cm-1": 520, "symmetry": "Bu (⊥ b)", "relative_intensity": 6, "raman_active": false, "kinetic_energy": "H 63%, O 18%, C 16%", "motion": "turns H₂O groups"}, {"frequency_cm-1": 525, "symmetry": "Bg", "relative_intensity": null, "raman_active": true, "kinetic_energy": "H 43%, C 39%, O 17%"}, {"frequency_cm-1": 527, "symmetry": "Au (∥ b)", "relative_intensity": 1, "raman_active": false, "kinetic_energy": "H 86%", "motion": "turns H₂O groups"}, {"frequency_cm-1": 540, "symmetry": "Bg", "relative_intensity": null, "raman_active": true, "kinetic_energy": "C 42%, H 35%, O 22%", "motion": "bends C₆O₄ groups"}, {"frequency_cm-1": 544, "symmetry": "Au (∥ b)", "relative_intensity": 0, "raman_active": false, "kinetic_energy": "O 55%, C 31%", "motion": "bends C₆O₄ groups"}, {"frequency_cm-1": 544, "symmetry": "Ag", "relative_intensity": null, "raman_active": true, "kinetic_energy": "C 51%, H 26%, O 23%", "motion": "bends C₆O₄ groups"}, {"frequency_cm-1": 548, "symmetry": "Bu (⊥ b)", "relative_intensity": 1, "raman_active": false, "kinetic_energy": "H 78%, C 18%", "motion": "turns H₂O groups"}, {"frequency_cm-1": 549, "symmetry": "Bu (⊥ b)", "relative_intensity": 1, "raman_active": false, "kinetic_energy": "O 45%, C 33%, H 18%", "motion": "bends C₆O₄ groups"}, {"frequency_cm-1": 553, "symmetry": "Au (∥ b)", "relative_intensity": 3, "raman_active": false, "kinetic_energy": "H 72%, C 20%", "motion": "turns H₂O groups"}, {"frequency_cm-1": 555, "symmetry": "Ag", "relative_intensity": null, "raman_active": true, "kinetic_energy": "H 54%, O 28%, C 18%"}, {"frequency_cm-1": 560, "symmetry": "Bg", "relative_intensity": null, "raman_active": true, "kinetic_energy": "H 82%", "motion": "turns H₂O groups"}, {"frequency_cm-1": 563, "symmetry": "Au (∥ b)", "relative_intensity": 0, "raman_active": false, "kinetic_energy": "C 70%, H 21%", "motion": "bends C₆O₄ groups"}, {"frequency_cm-1": 567, "symmetry": "Bu (⊥ b)", "relative_intensity": 5, "raman_active": false, "kinetic_energy": "C 61%, H 26%", "motion": "bends C₆O₄ groups"}, {"frequency_cm-1": 567, "symmetry": "Bg", "relative_intensity": null, "raman_active": true, "kinetic_energy": "O 40%, C 31%, H 27%", "motion": "bends C₆O₄ groups"}, {"frequency_cm-1": 570, "symmetry": "Ag", "relative_intensity": null, "raman_active": true, "kinetic_energy": "H 51%, O 30%, C 18%"}, {"frequency_cm-1": 786, "symmetry": "Ag", "relative_intensity": null, "raman_active": true, "kinetic_energy": "C 82%, O 18%", "motion": "bends C₆O₄ groups"}, {"frequency_cm-1": 787, "symmetry": "Bg", "relative_intensity": null, "raman_active": true, "kinetic_energy": "C 82%, O 18%", "motion": "bends C₆O₄ groups"}, {"frequency_cm-1": 787, "symmetry": "Au (∥ b)", "relative_intensity": 0, "raman_active": false, "kinetic_energy": "C 91%", "motion": "bends C₆O₄ groups"}, {"frequency_cm-1": 787, "symmetry": "Bu (⊥ b)", "relative_intensity": 0, "raman_active": false, "kinetic_energy": "C 91%", "motion": "bends C₆O₄ groups"}, {"frequency_cm-1": 793, "symmetry": "Ag", "relative_intensity": null, "raman_active": true, "kinetic_energy": "C 92%", "motion": "bends C₆O₄ groups"}, {"frequency_cm-1": 793, "symmetry": "Bg", "relative_intensity": null, "raman_active": true, "kinetic_energy": "C 91%", "motion": "bends C₆O₄ groups"}, {"frequency_cm-1": 800, "symmetry": "Au (∥ b)", "relative_intensity": 7, "raman_active": false, "kinetic_energy": "C 65%, O 32%", "motion": "bends C₆O₄ groups"}, {"frequency_cm-1": 803, "symmetry": "Bu (⊥ b)", "relative_intensity": 0, "raman_active": false, "kinetic_energy": "C 66%, O 32%", "motion": "bends C₆O₄ groups"}, {"frequency_cm-1": 818, "symmetry": "Ag", "relative_intensity": null, "raman_active": true, "kinetic_energy": "C 87%", "motion": "stretches C–C"}, {"frequency_cm-1": 818, "symmetry": "Bg", "relative_intensity": null, "raman_active": true, "kinetic_energy": "C 88%", "motion": "stretches C–C"}, {"frequency_cm-1": 837, "symmetry": "Ag", "relative_intensity": null, "raman_active": true, "kinetic_energy": "H 96%", "motion": "turns H₂O groups"}, {"frequency_cm-1": 840, "symmetry": "Au (∥ b)", "relative_intensity": 0, "raman_active": false, "kinetic_energy": "H 97%", "motion": "turns H₂O groups"}, {"frequency_cm-1": 846, "symmetry": "Bg", "relative_intensity": null, "raman_active": true, "kinetic_energy": "H 97%", "motion": "turns H₂O groups"}, {"frequency_cm-1": 847, "symmetry": "Bu (⊥ b)", "relative_intensity": 6, "raman_active": false, "kinetic_energy": "H 97%", "motion": "turns H₂O groups"}, {"frequency_cm-1": 970, "symmetry": "Bu (⊥ b)", "relative_intensity": 0, "raman_active": false, "kinetic_energy": "C 85%, O 15%", "motion": "stretches C–C"}, {"frequency_cm-1": 971, "symmetry": "Au (∥ b)", "relative_intensity": 0, "raman_active": false, "kinetic_energy": "C 85%", "motion": "stretches C–C"}, {"frequency_cm-1": 1274, "symmetry": "Au (∥ b)", "relative_intensity": 0, "raman_active": false, "kinetic_energy": "C 91%", "motion": "stretches C–C"}, {"frequency_cm-1": 1275, "symmetry": "Bu (⊥ b)", "relative_intensity": 0, "raman_active": false, "kinetic_energy": "C 91%", "motion": "stretches C–C"}, {"frequency_cm-1": 1298, "symmetry": "Ag", "relative_intensity": null, "raman_active": true, "kinetic_energy": "C 98%", "motion": "stretches C–C"}, {"frequency_cm-1": 1302, "symmetry": "Bg", "relative_intensity": null, "raman_active": true, "kinetic_energy": "C 98%", "motion": "stretches C–C"}, {"frequency_cm-1": 1371, "symmetry": "Bu (⊥ b)", "relative_intensity": 3, "raman_active": false, "kinetic_energy": "C 79%, O 21%", "motion": "stretches C–C antisymmetrically"}, {"frequency_cm-1": 1373, "symmetry": "Au (∥ b)", "relative_intensity": 0, "raman_active": false, "kinetic_energy": "C 81%, O 19%", "motion": "stretches C–C antisymmetrically"}, {"frequency_cm-1": 1384, "symmetry": "Ag", "relative_intensity": null, "raman_active": true, "kinetic_energy": "C 70%, O 30%", "motion": "stretches C–C"}, {"frequency_cm-1": 1385, "symmetry": "Bg", "relative_intensity": null, "raman_active": true, "kinetic_energy": "C 71%, O 29%", "motion": "stretches C–C"}, {"frequency_cm-1": 1546, "symmetry": "Bu (⊥ b)", "relative_intensity": 93, "raman_active": false, "kinetic_energy": "C 75%, O 20%", "motion": "stretches C–O"}, {"frequency_cm-1": 1552, "symmetry": "Ag", "relative_intensity": null, "raman_active": true, "kinetic_energy": "C 85%", "motion": "stretches C–O"}, {"frequency_cm-1": 1562, "symmetry": "Bg", "relative_intensity": null, "raman_active": true, "kinetic_energy": "C 75%", "motion": "stretches C–O"}, {"frequency_cm-1": 1609, "symmetry": "Au (∥ b)", "relative_intensity": 0, "raman_active": false, "kinetic_energy": "C 73%, O 21%", "motion": "stretches C–O"}, {"frequency_cm-1": 1624, "symmetry": "Bu (⊥ b)", "relative_intensity": 1, "raman_active": false, "kinetic_energy": "C 52%, H 29%, O 19%", "motion": "stretches C–O"}, {"frequency_cm-1": 1625, "symmetry": "Bg", "relative_intensity": null, "raman_active": true, "kinetic_energy": "C 55%, O 28%, H 16%", "motion": "stretches C–O"}, {"frequency_cm-1": 1630, "symmetry": "Ag", "relative_intensity": null, "raman_active": true, "kinetic_energy": "C 57%, O 28%", "motion": "stretches C–O"}, {"frequency_cm-1": 1633, "symmetry": "Au (∥ b)", "relative_intensity": 3, "raman_active": false, "kinetic_energy": "C 60%, O 23%, H 17%", "motion": "stretches C–O"}, {"frequency_cm-1": 1650, "symmetry": "Ag", "relative_intensity": null, "raman_active": true, "kinetic_energy": "H 79%", "motion": "bends H₂O groups"}, {"frequency_cm-1": 1654, "symmetry": "Au (∥ b)", "relative_intensity": 2, "raman_active": false, "kinetic_energy": "H 70%, C 18%", "motion": "bends H₂O groups"}, {"frequency_cm-1": 1673, "symmetry": "Bg", "relative_intensity": null, "raman_active": true, "kinetic_energy": "H 65%, C 21%", "motion": "bends H₂O groups"}, {"frequency_cm-1": 1673, "symmetry": "Bu (⊥ b)", "relative_intensity": 3, "raman_active": false, "kinetic_energy": "H 59%, C 26%", "motion": "bends H₂O groups"}, {"frequency_cm-1": 3351, "symmetry": "Bu (⊥ b)", "relative_intensity": 100, "raman_active": false, "kinetic_energy": "H 94%", "motion": "stretches O–H"}, {"frequency_cm-1": 3352, "symmetry": "Ag", "relative_intensity": null, "raman_active": true, "kinetic_energy": "H 94%", "motion": "stretches O–H"}, {"frequency_cm-1": 3354, "symmetry": "Au (∥ b)", "relative_intensity": 0, "raman_active": false, "kinetic_energy": "H 94%", "motion": "stretches O–H"}, {"frequency_cm-1": 3388, "symmetry": "Bg", "relative_intensity": null, "raman_active": true, "kinetic_energy": "H 94%", "motion": "stretches O–H"}, {"frequency_cm-1": 3674, "symmetry": "Ag", "relative_intensity": null, "raman_active": true, "kinetic_energy": "H 94%", "motion": "stretches O–H"}, {"frequency_cm-1": 3675, "symmetry": "Bu (⊥ b)", "relative_intensity": 25, "raman_active": false, "kinetic_energy": "H 94%", "motion": "stretches O–H"}, {"frequency_cm-1": 3677, "symmetry": "Au (∥ b)", "relative_intensity": 16, "raman_active": false, "kinetic_energy": "H 94%", "motion": "stretches O–H"}, {"frequency_cm-1": 3684, "symmetry": "Bg", "relative_intensity": null, "raman_active": true, "kinetic_energy": "H 94%", "motion": "stretches O–H"}]}, "structure": {"cell": {"a": 3.736, "b": 9.325, "c": 14.995, "beta": 99.22}, "sites": [["K", "4e", 0.1256, 0.1682, 0.2947], ["H", "4e", 0.4891, 0.0642, 0.7529], ["H", "4e", 0.3929, 0.1274, 0.6565], ["C", "4e", 0.3722, 0.6442, 0.4965], ["C", "4e", 0.3751, 0.568, 0.5766], ["C", "4e", 0.4888, 0.5884, 0.419], ["O", "4e", 0.2762, 0.6183, 0.6465], ["O", "4e", 0.3376, 0.048, 0.6938], ["O", "4e", 0.4903, 0.6546, 0.3469], ["Br", "4e", 0.2241, 0.6613, 0.9945]], "relaxed_in": "r²SCAN+rVV10", "starting_structure": "a measured one from the Crystallography Open Database"}, "ground_state": {"method": "r²SCAN+rVV10", "program": "dft", "energy_above_hull_meV_per_atom": 252, "magnetic_order": "none"}, "notes_on_the_results": {"notes": ["The second strongest line, at 1546 cm⁻¹, is 93% as strong as the strongest, so a small error could make them change places.", "The Born charges, as means over directions and each element's atoms, are 1.33 for K, 0.63 for H, 0.57 for C, −1.33 for O and −0.32 for Br. A line's dipole needn't follow from the mean Born charges, since their principal values run from 1.07 to 1.75 for K, from 0.26 to 1.58 for H, from −1.77 to 2.55 for C, from −2.72 to −0.68 for O and from −0.82 to −0.05 for Br.", "The remaining notes are on the crystal's structure and ground state.", "Its volume ends 5% smaller than in the measured structure from which it began."]}, "run_times": {"this_property": ["r²SCAN+rVV10 finite-difference Γ-point phonons with their ground state (40 atoms, 32 k-points): 9.4 min on 16 vCPUs (Intel Xeon).", "r²SCAN DFPT permittivity and Born charges with their ground state (40 atoms, 32 k-points, further k-points of its own for the field's response): 1.9 min on 16 vCPUs (Intel Xeon).", "Together these used 3.0 vCPU-hours."]}}